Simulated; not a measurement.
{"formula": "C4H10I3NZr", "space_group": "P-1", "property": "effective masses", "method": {"name": "r²SCAN+rVV10 without spin–orbit coupling or phonons, as the bare bands' conductivity masses, averaged over each edge's carriers at 300 K", "program": "The DFT code and BoltzTraP2 26.3.1"}, "notes": ["A carrier's mass is the harmonic mean over directions.", "The distance to the next band is the least at one k-point, among the states within 0.1 eV of the edge.", "A density-of-states mass gives the effective density of states at 300 K, and can lie under the conductivity mass where a band isn't parabolic.", "Spin–orbit coupling on its heavy atoms can change the masses markedly.", "Values are capped at 50 mₑ. A heavier mass is only rough, and the interpolation's noise can make it far too light.", "Coordinates of k are in the reciprocal axes of the conventional cell.", "The remaining notes are on the crystal's structure and ground state.", "The gap in r²SCAN+rVV10 is typically 20 to 30% too narrow, by our tests."], "caution": "Some of these results are doubtful; see the notes after them.", "structure": {"cell": {"a": 7.07, "b": 7.464, "c": 11.616, "alpha": 88.6, "beta": 107.6, "gamma": 107.78}, "sites": [["N", "2i", 0.0712, 0.1563, 0.269], ["H", "2i", 0.0004, 0.3847, 0.1787], ["H", "2i", 0.0941, 0.6207, 0.6301], ["H", "2i", 0.0879, 0.597, 0.3583], ["H", "2i", 0.1739, 0.9455, 0.3601], ["H", "2i", 0.141, 0.1086, 0.4527], ["H", "2i", 0.1723, 0.4321, 0.4561], ["H", "2i", 0.2628, 0.4308, 0.2589], ["H", "2i", 0.4953, 0.1834, 0.3392], ["H", "2i", 0.463, 0.3548, 0.428], ["H", "2i", 0.5139, 0.1532, 0.4938], ["Zr", "2i", 0.1718, 0.9693, 0.8714], ["C", "2i", 0.0659, 0.4469, 0.3687], ["C", "2i", 0.1059, 0.3597, 0.2649], ["C", "2i", 0.1993, 0.0957, 0.3768], ["C", "2i", 0.4314, 0.2037, 0.4107], ["I", "2i", 0.04, 0.7723, 0.0757], ["I", "2i", 0.3472, 0.2307, 0.7259], ["I", "2i", 0.4581, 0.7567, 0.9107]], "relaxed_in": "r²SCAN+rVV10", "starting_structure": "a measured one from the Crystallography Open Database"}, "values": {"electron_mass_mₑ": 7.0, "electron_masses_by_direction_mₑ": {"at 3° from a": 3.5, "at 5° from the normal to the ac plane": 7.7, "at 2° from the normal to the ab plane": "over 50"}, "electron_density_of_states_mass_mₑ": 5.9, "effective_density_of_conduction_states_at_300_K_per_cm3": 3.6e+20, "conduction_bottom_at": "zone-boundary point k = (0.5, 0, −0.5)", "distance_to_the_next_conduction_band_eV": 0.1, "hole_mass_mₑ": 2.5, "hole_masses_by_direction_mₑ": {"at 3° from [110]": 1.1, "at 6° from [1−10]": 3.8, "normal to the ab plane": 26}, "hole_density_of_states_mass_mₑ": 3.5, "effective_density_of_valence_states_at_300_K_per_cm3": 1.7e+20, "valence_top_at": "zone-boundary point k = (0.5, 0, −0.5)", "distance_to_the_next_valence_band_eV": 0.24}, "ground_state": {"method": "r²SCAN+rVV10", "program": "dft", "energy_above_hull_meV_per_atom": 94, "magnetic_order": "none"}, "notes_on_the_results": {"notes": ["Electrons, whose edge lies at the zone-boundary point k = (0.5, 0, −0.5): 3.50 mₑ at 3° from a, 7.67 at 5° from the normal to the ac plane and 100 at 2° from the normal to the ab plane, with a harmonic mean of 7.04. Their density-of-states mass, with all bands and valleys, is 5.88 mₑ. At the edge's own wavevector, the next band lies 0.21 eV higher. Among the states within 0.1 eV of the edge, that vertical distance falls to about 0.10 eV."], "on_the_method": {"known_error": "We have no test on bands as narrow as its electrons', whose masses depend strongly on the functional, and whose real carriers often hop as small polarons, while in our tests the holes' masses of nine semiconductors were 13% off HSE06's."}}, "run_times": {"this_property": ["r²SCAN+rVV10 single point with band energies, 6 runs (38 atoms, 18 k-points): from 8 s (bands at 1 k-point) to 61 s (bands at 283 k-points) on 16 vCPUs (AMD EPYC), summing to 4.0 min.", "BoltzTraP2, band interpolation and Boltzmann transport (38 atoms, 6 bands, 586 irreducible k-points): 9 s on 4 vCPUs (AMD EPYC).", "Together these used 64 vCPU-minutes."]}}